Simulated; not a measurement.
{"formula": "RhBi2", "space_group": "C2/m", "property": "relaxed structure and formation energy", "method": {"name": "r²SCAN+rVV10", "program": "dft", "known_error": "On layered crystals in our tests, it missed measured formation enthalpies by 0.08 eV per atom and volumes by 1.9% on average. Its competing phases and elements may have used any of our builds. Put on one zero, their energies agreed within 0.13 meV per atom in nine of ten, but about one magnetic run in fifty ended in another state."}, "notes": ["DFT took every step of the relaxation. No distortion of lower symmetry was looked for, except any that an order of spins or orbitals brings, so the crystal may be unstable against one.", "The values with spin–orbit coupling rest on a further run, with no atom moved. All the others leave it out. In our tests on four compounds of Pb, formation energies lay 0.12 eV per atom below measured enthalpies on average without the coupling, and 0.03 below with it.", "The hull is built from a list of measured and predicted phases of these elements, in the same method. Most of those were relaxed by a learned potential and then loosely by DFT, which in a few left the potential's cell as it was.", "In our tests the cohesive energies of 22 transition metals missed by 0.4 eV per atom on average, and a compound carries its elements' errors in proportion.", "Without spin–orbit coupling, which lowers free atoms of Tl, Pb, Bi and Po, the cohesive energy is too high.", "The states at the Fermi level are averaged over about 0.1 eV.", "A label such as Bi1 counts that element's sites, in the structure's order.", "The formation energy is relative to fcc Rh and rhombohedral Bi."], "caution": "Some of these results are doubtful; see the notes after them.", "values": {"formation_energy_eV_per_atom": -0.177, "energy_above_hull_meV_per_atom": 56, "cohesive_energy_eV_per_atom": 3.82, "band_gap_eV": 0.0, "states_at_fermi_level_per_eV_per_atom": 0.51, "unenhanced_sommerfeld_coefficient_mJ_per_K2_per_mol_of_atoms": 1.19, "density_g_per_cm3": 11.55, "volume_Å3_per_atom": 24.97, "magnetic_order": "none", "formation_energy_with_spin_orbit_eV_per_atom": -0.124, "band_gap_with_spin_orbit_eV": 0.0, "states_at_fermi_level_with_spin_orbit_per_eV_per_atom": 0.57, "dimensions_of_bonding": 2, "is_polar": false, "nearest_neighbours_Å": {"Rh–Bi": 2.73}, "neighbours": {"Rh": "7 Bi (6 at 2.73 to 2.81 and 1 at 3.24 Å) and 2 Rh at 2.87 Å", "Bi1": "4 Rh (2 at 2.79, 1 at 2.81 and 1 at 3.24 Å)", "Bi2": "3 Rh (1 at 2.73 and 2 at 2.75 Å)"}, "shortest_distances_of_other_pairs_Å": {"Bi–Bi": 3.44}, "lowest_mixture_of_other_formulas": [{"formula": "RhBi3", "space_group": "Im-3", "share_of_atoms": 0.667, "formation_energy_eV_per_atom": -0.173, "structure_is_by_analogy": true}, {"formula": "RhBi", "space_group": "P6_3/mmc", "share_of_atoms": 0.333, "formation_energy_eV_per_atom": -0.202, "structure_is_from": "the Materials Project"}], "energy_above_that_mixture_meV_per_atom": 6}, "measured": ["Measured on RhBi2 (phase not stated): band gap 0 eV (a metal, no gap).", "Measured on RhBi2 (β): density 11.6 g/cm³ (pycnometric).", "Measured on RhBi2 (α, P21/c): density 12.06 g/cm³ (powder, 293 K, annealed at 250 C, immersion in CCl4).", "Measured on RhBi2 (α, P21/c): density 11.94 g/cm³ (X-ray).", "Measured on Bi2Rh (P21/c): volume 24.14 Å³/atom (diffraction)."], "structure": {"cell": {"a": 12.789, "b": 4.2, "c": 5.758, "beta": 104.36}, "sites": [["Rh", "4i", 0.2311, 0, 0.3251], ["Bi", "4i", 0.1567, 0, 0.8227], ["Bi", "4i", 0.4105, 0, 0.6997]], "relaxed_in": "r²SCAN+rVV10", "before_relaxation": {"source": "a calculated one from the Alexandria database", "space_group": "C2/m", "cell": {"a": 12.961, "b": 4.238, "c": 5.828, "beta": 104.23}, "sites": [["Rh", "4i", 0.2314, 0, 0.3256], ["Bi", "4i", 0.1561, 0, 0.8237], ["Bi", "4i", 0.4103, 0, 0.7012]]}}, "notes_on_the_results": {"notes": ["The strongest bonds, judged by their lengths, form layers, and the shortest contact between those is Bi–Bi at 3.63 Å.", "Started from a learned potential's guess instead, DFT relaxes the crystal into another form, which isn't clearly lower.", "The crystal lies 56 meV per atom above another structure of this formula, a measured one (COD 1540264) in space group P2_1/c. That structure has a formation energy of −0.232 eV per atom and 24.4 Å³ per atom, and is listed with 12 atoms in its primitive cell. On its own mesh of k-points, that structure's gap is zero in r²SCAN+rVV10.", "No lower state came from starting with parallel or opposed spins."]}, "run_times": {"relaxation_and_ground_state": ["The learned potential PET-MAD, first guess at the structure, which DFT may not use (6 atoms): 13 s on 4 vCPUs (AMD EPYC).", "r²SCAN+rVV10 single point, 9 runs (6 atoms): from 6 s (72 k-points, spin-polarised) to 16 s (240 k-points, light settings) on 4 vCPUs, summing to 77 s.", "r²SCAN+rVV10 single point, 17 runs: from 4 s (6 atoms, 225 k-points, spin-polarised, light settings) to 9 s (12 atoms, 120 k-points, spin-polarised, light settings) on 16 vCPUs, summing to 1.8 min.", "r²SCAN+rVV10 relaxation, 4 runs (6 atoms): from 6 s (120 k-points, 7 steps) to 32 s (675 k-points, 10 steps) on 16 vCPUs (AMD EPYC), summing to 53 s.", "r²SCAN+rVV10 relaxation (6 atoms, 100 k-points, 5 steps): 8 s on 4 vCPUs (AMD EPYC).", "r²SCAN+rVV10 single point with band energies (6 atoms, 315 k-points, bands at 433 k-points): 6 s on 16 vCPUs (AMD EPYC).", "r²SCAN+rVV10 single point with density of states (6 atoms, 135 k-points, 1,080-point k-mesh for the density of states): 7 s on 16 vCPUs (AMD EPYC).", "r²SCAN+rVV10+SOC single point with density of states (6 atoms, 135 k-points, 1,080-point k-mesh for the density of states): 18 s on 16 vCPUs (AMD EPYC).", "Together these used 58 vCPU-minutes."]}}